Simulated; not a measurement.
{"formula": "AlSiAsSe", "space_group": "P3m1", "property": "relaxed structure and formation energy", "method": {"name": "r²SCAN+rVV10", "program": "dft", "known_error": "On layered crystals in our tests, it missed measured formation enthalpies by 0.08 eV per atom and volumes by 1.9% on average. Its competing phases and elements may have used any of our builds. Put on one zero, their energies agreed within 0.13 meV per atom in nine of ten, but about one magnetic run in fifty ended in another state."}, "notes": ["The hull is built from a list of measured and predicted phases of these elements, in the same method. Most of those were relaxed by a learned potential and then loosely by DFT, which in a few left the potential's cell as it was.", "Our list of phases has no other structure of this formula, so none was compared.", "The gap in r²SCAN+rVV10 is typically 20 to 30% too narrow, by our tests."], "structure": {"cell": {"a": 3.718, "c": 8.024}, "sites": [["Al", "1a", 0, 0, 0], ["Si", "1a", 0, 0, 0.3026], ["As", "1b", "1/3", "2/3", 0.4363], ["Se", "1c", "2/3", "1/3", 0.8591]], "relaxed_in": "r²SCAN+rVV10", "before_relaxation": {"source": "a calculated one from the Alexandria database", "space_group": "P3m1", "cell": {"a": 3.751, "c": 8.93}, "sites": [["Al", "1a", 0, 0, 0], ["Si", "1a", 0, 0, 0.273], ["As", "1b", "1/3", "2/3", 0.3956], ["Se", "1c", "2/3", "1/3", 0.8707]]}}, "values": {"formation_energy_eV_per_atom": -0.464, "energy_above_hull_meV_per_atom": 90, "cohesive_energy_eV_per_atom": 4.05, "band_gap_eV": 1.13, "gap_is_direct": false, "least_direct_gap_eV": 1.9, "density_g_per_cm3": 3.61, "volume_Å3_per_atom": 24.01, "magnetic_order": "none", "dimensions_of_bonding": 2, "is_polar": true, "nearest_neighbours_Å": {"Si–As": 2.4, "Al–Se": 2.43}, "neighbours": {"Al": "3 Se at 2.43 Å and 1 Si at 2.43 Å [AlSe₃Si tetrahedron, angles 100 to 118°]", "Si": "3 As at 2.40 Å and 1 Al at 2.43 Å [SiAs₃, with angles of 102°]", "As": "3 Si at 2.40 Å", "Se": "3 Al at 2.43 Å"}, "shortest_distances_of_other_pairs_Å": {"Al–Al": 3.72, "Si–Si": 3.72}, "lowest_mixture_of_other_formulas": [{"formula": "Al2Se3", "space_group": "Pnma", "share_of_atoms": 0.417, "formation_energy_eV_per_atom": -0.996, "structure_is_by_analogy": true}, {"formula": "SiAs", "space_group": "Cmc2_1", "share_of_atoms": 0.333, "formation_energy_eV_per_atom": -0.113, "structure_is_by_analogy": true}, {"formula": "AlAs", "space_group": "F-43m", "share_of_atoms": 0.167, "formation_energy_eV_per_atom": -0.608, "structure_is_from": "the Materials Project"}, {"formula": "Si", "share_of_atoms": 0.083}], "energy_above_that_mixture_meV_per_atom": 90}, "notes_on_the_results": {"notes": ["DFT reaches this structure both by itself and after a learned potential has taken the relaxation's first steps. No distortion of lower symmetry was looked for, except any that an order of spins or orbitals brings, so the crystal may be unstable against one.", "Through its 3 Se, Al shares corners with 6 Al (Al–Se–Al 100°). Through its 3 As, Si shares corners with 6 Si (Si–As–Si 102°).", "The strongest bonds, judged by their lengths, form layers, and the shortest contact between those is As–Se at 4.01 Å.", "The formation energy is relative to fcc Al, diamond Si, grey As and trigonal Se.", "The Al₂Se₃ in the mixture lies 5 meV per atom below a measured form, which is in space group Cc (COD 2310488).", "No moments survive from a start with parallel spins.", "The band gap is indirect, from A to L. The least direct gap lies at A."]}, "run_times": {"relaxation_and_ground_state": ["The learned potential PET-MAD, first guess at the structure, which DFT may not use (4 atoms): 17 s on 4 vCPUs (AMD EPYC).", "r²SCAN+rVV10 single point, 2 runs (4 atoms, spin-polarised): 5 s (108 k-points) and 5 s (72 k-points) on 4 vCPUs (AMD EPYC).", "r²SCAN+rVV10 relaxation, 4 runs (4 atoms): from 6 s (81 k-points, 4 steps) to 24 s (500 k-points, 8 steps) on 4 vCPUs (AMD EPYC), summing to 51 s.", "r²SCAN+rVV10 single point with band energies, 3 runs (4 atoms, 108 k-points): from 5 s (bands at 9 k-points) to 8 s (bands at 100 k-points) on 4 vCPUs (AMD EPYC), summing to 20 s.", "Together these used 6.5 vCPU-minutes."]}}